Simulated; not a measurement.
{"formula": "AgAlO2", "space_group": "P6_3/mmc", "property": "point defect", "of": {"defect": "Ag vacancy"}, "method": {"name": "HSE06 supercell at one k-point, with the atoms held where r²SCAN left them after a search in PBEsol, and corrected for its size", "program": "VASP 6.6.1, with our DFT code for the band gap and the permittivities, and pydefect 0.10.1 for the correction", "known_error": "This sort of defect wasn't checked systematically, but donors' levels deeper than 0.1 eV were 0.3 eV from measured ones on average, and anion vacancies' 0.5 eV."}, "notes": ["Charges from +1 to −1 were calculated, in a supercell of 96 atoms whose images lie 10.0 Å apart. There, at one mean-value k-point, away from Γ, VASP relaxed seven defect structures with PBEsol, and then, with r²SCAN, the best at each charge that the defect held. A relaxation stops, often at its first step in the second functional, once it is predicted to gain under 4 meV more in the first or 8 meV in the second, and that gain is counted. One that runs out of steps may have up to 50 meV left. The size correction (after Kumagai and Oba) uses a static permittivity of 8.1 to 11.0 by axis.", "The remaining notes are on the crystal's structure and ground state.", "r²SCAN puts Cu's and Ag's filled d levels too high, so such a compound's gap is typically 0.8 to 1.5 eV too narrow, and can close."], "caution": "Some of these results are doubtful; see the notes after them.", "values": {"host_band_gap_eV": 2.84, "stable_charges": [0, -1], "transition_levels": [{"charges": "0/-1", "above_valence_band_eV": null, "below_conduction_band_eV": null}]}, "structure": {"cell": {"a": 2.88, "c": 12.26}, "sites": [["Ag", "2c", "1/3", "2/3", 0.25], ["Al", "2a", 0, 0, 0], ["O", "4f", "1/3", "2/3", 0.0779]], "relaxed_in": "r²SCAN", "starting_structure": "a measured one from the Crystallography Open Database"}, "ground_state": {"method": "r²SCAN", "program": "our DFT code", "energy_above_hull_meV_per_atom": 0, "magnetic_order": "none"}, "notes_on_the_results": {"notes": ["VASP then ran HSE06 on four of the defect's structures and on the perfect cell, with the atoms held. Those are the states that were stable in r²SCAN or might become so, and the hybrid hasn't tested any other charge. The valence-band top is the perfect cell's highest level, moved by r²SCAN's step from its k-point to the true top, and the gap of 2.8 eV is HSE06's by our DFT code.", "A carrier is widely spread in the hybrid. In so small a cell its exchange with itself and the size correction then make its level too deep, so that isn't settled. In our tests such acceptors came out 0.15 to 0.35 eV deeper than measured.", "As the Fermi level rises through the gap, the defect's charge goes from 0 to −1. (0/−1) isn't settled, and came out 0.31 eV above the valence-band top and 2.53 eV below the conduction-band bottom. No positive state was found to be stable in the gap (though the crossing (+1/0) lies only 0.06 eV inside the valence band).", "Counting from the valence-band top, the study from r²SCAN's energies, in the same gap, has (0/−1) at 0.14 eV.", "At a charge of −1, its 2 nearest O (at first 2.11 Å away) move by under 0.05 Å on average. At a charge of 0, with one unpaired electron and 45% of the atoms' spin on eight Ag, its 2 nearest O (at first 2.11 Å away) move by under 0.05 Å on average.", "At a charge of 0 a carrier has a wide orbital, which in so small a cell gains up to 0.12 eV too much by exchange with itself, so it may be bound that much less.", "HSE06 often makes so wide a gap too narrow, by a few tenths of an eV or, in the widest, by over 2 eV, so levels may lie further from one edge or both than is given, and one just inside the true gap may be missed."]}, "run_times": {"this_property": ["Our DFT code, r²SCAN single point (8 atoms, 128 k-points): 5 s on 4 vCPUs (AMD EPYC).", "Our DFT code, HSE06 single point with band energies (8 atoms, 128 k-points, bands at 2 k-points): 14 s on 16 vCPUs (AMD EPYC).", "Our DFT code, r²SCAN single point with band energies (8 atoms, 300 k-points, bands at 4 k-points): 5 s on 4 vCPUs (AMD EPYC).", "Our DFT code, r²SCAN DFPT Γ-point phonons, permittivity and Born charges with their ground state (8 atoms, 300 k-points, further k-points of its own for the field's response): 13 s on 16 vCPUs (AMD EPYC).", "pydefect, finite-size charge corrections, 12 runs: 2 to 4 s each on 4 vCPUs, summing to 32 s.", "Its runs, timed or not, include those on the perfect crystal, and the semilocal search for the defect's structures."]}}